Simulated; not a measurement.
{"fragment": "CHCHCHCCH", "formula": "C5H4", "face": "CoSi₂(111)", "about": "Part of a network of reactions for the thermal atomic layer deposition of CoSi2 on itself. The slab was cut from the crystal at rev-vdW-DF2's lattice (a = 5.349 Å), and is 10.7 Å thick, with its lowest 50% of atoms held and Si outermost. In rev-vdW-DF2 it had the lowest surface energy of 18 endings of 9 low-index faces that aren't polar, each in its smallest cell, at chemical potentials midway between those of the film's equilibria with its two neighbouring solids. In rev-vdW-DF2's tests of this slab with Cl, CO and an adatom, a finer k-mesh than the energies' moved an energy of adsorption by up to 0.02 eV (1.6%), a wider cell (where the site was the same) by 0.01 eV (1.2%), and more held layers by 0.09 eV (7.5%), where the percentages are of those energies' mean size.", "method": "Plane-wave PAW DFT. rev-vdW-DF2 made the structures and vibrations, from starts that learned potentials proposed, and r²SCAN+rVV10, optB88-vdW and RPBE are single points on those structures. optB88-vdW is close kin to rev-vdW-DF2, so their agreement shows little, and RPBE has no dispersion, so it binds large fragments too weakly. A star marks what is adsorbed. Each fragment is alone in its cell on a clean face, where a film that grows is crowded and rough. Energies are electronic, with no zero-point energy unless they say so. The slab is Co36Si72, with its lowest 54 atoms held, in a cell of 1.12 nm² by 27.5 Å, with a dipole correction. Its k-mesh is 2×2 shifted for structures and 3×3 shifted for energies, which are extrapolated from a Gaussian smearing of 0.2 eV. Each energy had a search for lower electronic states. rev-vdW-DF2's also tested for a magnet, and the other methods have spin only where it found one. Free molecules and solids were relaxed in rev-vdW-DF2 too, in cells and meshes of their own, and each method has one cutoff for them and the slab. Atoms count as bonded within 1.22 times the sum of their covalent radii plus 0.1 Å, and hollows of different stacking aren't told apart. Wavenumbers are with the slab held still, so by the reduced mass the stretch of a bond to one of its atoms is too low, by up to about half where that atom is much the lighter.", "search": "The learned potential PET-MAD relaxed 112 starts, which were made by docking it at random sites. It then tried 96 changes to the lowest. Another learned potential relaxed 144 more starts. DFT relaxed 2 of the proposed structures.", "known_errors": ["Against 9 binding energies of H, O and small molecules on Ru, Rh and Ir, derived from measurements, the mean absolute error was 0.33 eV (29% of the mean size) in rev-vdW-DF2, 0.49 (43%) in r²SCAN+rVV10, 0.33 (29%) in optB88-vdW and 0.29 (25%) in RPBE. In rev-vdW-DF2, all of them were too strong. RPBE's error is mostly that of NH₃ and two alkanes, which it binds too weakly or not at all. In rev-vdW-DF2, 7 differences between them of over 0.2 eV (0.61 on average) were 25% off, and 100% had the right sign. So rev-vdW-DF2 missed our pass mark (0.2 eV and 25%, with differences under 50% off and 85% right in sign). Trends between faces are barely tested. No measured case had a halogen, a precursor or a large ligand, or was on Mo or a compound.", "A random 75 early fragments were searched again, about three times as hard and from another seed. In rev-vdW-DF2 that found a state over 0.1 eV lower (3% of a mean formation energy) in 6 of them, by at most 0.8 eV. The larger ones among them had had about 50 to 65 starts on PET-MAD, where later ones have 112."], "first_starts_that_became_something_else_on_PET-MAD": {"CHCCHCCH* + H*": 1, "cyclo[CCHCHCHCH]*": 1, "cyclo[C(CH)CHCHCH]*": 1, "CHCHCHCC* + H*": 1}, "formation_energy_eV": {"reaction": "5 CH4(g) → CHCHCHCCH* + 8 H2(g)", "rev-vdW-DF2": 5.45, "r²SCAN+rVV10": 5.93, "optB88-vdW": 5.46, "RPBE": 7.0, "range": "1.55 eV, 26% of their mean size (0.48 eV without RPBE)", "signs": "agree"}, "in_rev-vdW-DF2": {"bonded": "C to 1 Co and 1 Si (×3)", "bonds_to_the_slab_Å": {"C1–Si(s)": [1.88], "C1–Co(s)": [2.08], "C3–Si(s)": [1.89], "C3–Co(s)": [2.15], "C8–Si(s)": [1.91], "C8–Co(s)": [2.07]}, "own_bonds_Å": {"C1–H2": 1.1, "C1–C3": 1.42, "C3–C4": 1.45, "C4–H5": 1.1, "C4–C6": 1.37, "C6–H7": 1.1, "C6–C8": 1.45, "C8–H9": 1.1}, "bader_charge_e": -2.23, "bader_charges_e": {"C1": -0.8, "H2": 0.04, "C3": -0.71, "C4": -0.03, "H5": 0.03, "C6": -0.01, "H7": 0.03, "C8": -0.79, "H9": 0.02}, "work_function_eV": {"clean": 5.15, "with_it": 4.67}, "d_band_centre_of_the_bonded_atoms_when_clean_eV": -1.26, "largest_move_of_a_slab_atom_Å": 0.18, "wavenumbers_cm-1": "138 205 270 279 365 384 442 471 562 647 739 741 820 845 919 966 1092 1167 1220 1256 1264 1391 1505 2930 2935 3006 3031", "poses_and_their_eV_above_it_on_the_structures_mesh": [["C to 1 Co and 1 Si (×3)", 0.0], ["C to 1 Co and 1 Si (×3)", 0.21]], "structure_Å": "C1 0.00 0.00 1.31; H2 0.48 0.71 2.00; C3 -1.42 -0.01 1.35; C4 -2.12 0.74 2.37; H5 -1.54 0.94 3.28; C6 -3.43 1.15 2.38; H7 -3.76 1.58 3.34; C8 -4.44 1.18 1.34; H9 -5.45 1.21 1.79; Co(s) -0.67 0.52 -0.59; Si(s) 1.23 -0.76 0.12; Si(s) -2.52 -0.83 0.04; Co(s) -4.40 0.30 -0.53; Si(s) -4.41 2.60 0.07"}, "run_times": ["a search for a fragment's poses with the learned potential PET-MAD (117 atoms): 1,324 s on 16 vCPUs (Intel Xeon).", "relaxations with a learned potential, and not DFT (117 atoms): 21 s on one shared H100.", "rev-vdW-DF2 relaxation of a slab, 3 runs (108 to 117 atoms): 32 to 217 s each on 16 vCPUs (AMD EPYC, Intel Xeon).", "rev-vdW-DF2 single point on a slab, with a search for lower electronic states, 3 runs (108 to 117 atoms): 19 to 245 s each on 16 vCPUs (AMD EPYC).", "r²SCAN+rVV10 single point on a slab, with a search for lower electronic states, 2 runs (108 to 117 atoms): 115 to 180 s each on 16 vCPUs (AMD EPYC).", "optB88-vdW single point on a slab, with a search for lower electronic states, 2 runs (108 to 117 atoms): 45 to 88 s each on 16 vCPUs (AMD EPYC, Intel Xeon).", "RPBE single point on a slab, with a search for lower electronic states, 2 runs (108 to 117 atoms): 34 to 140 s each on 16 vCPUs (AMD EPYC, Intel Xeon).", "rev-vdW-DF2 force constants of an adsorbate by finite differences in the DFT code, 2 runs (117 atoms): 362 to 964 s each on 16 vCPUs (AMD EPYC, Intel Xeon)."]}